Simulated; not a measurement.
{"formula": "Mg3In13", "space_group": "Amm2", "property": "Bader charges", "method": {"name": "r²SCAN, with Bader's analysis of the density", "program": "our DFT code", "known_error": "In our tests on over 100 crystals, our DFT code's and VASP's mean charges of an element differed by 0.01 e in the median, and by about 0.3 e at most, in perchlorates, where our DFT code's match a calculation with all the electrons."}, "notes": ["Sites are numbered by element in the order of the structure's list, and are given only where an element's atoms differ by 0.05 e or more.", "A Bader charge is not an oxidation state: in a salt it's usually smaller, and in an alloy it also counts how the atoms share the space.", "Our own script averages the atoms' charges, and gives any maximum of the density on a bond between two like atoms of a non-metal or metalloid to those atoms.", "Electrons between the atoms, as in an electride, count as an atom's unless the density has a maximum there."], "structure": {"cell": {"a": 9.401, "b": 9.281, "c": 9.136}, "sites": [["Mg", "2a", 0, 0, 0], ["Mg", "4c", 0.2537, 0, 0.263], ["In", "2a", 0, 0, 0.5009], ["In", "2b", 0.5, 0, 0.0163], ["In", "2b", 0.5, 0, 0.5164], ["In", "4c", 0.2408, 0, 0.754], ["In", "4d", 0, 0.2377, 0.2521], ["In", "4e", 0.5, 0.2478, 0.2657], ["In", "8f", 0.2452, 0.2423, 0.0076]], "relaxed_in": "r²SCAN", "starting_structure": "a calculated one from the Alexandria database"}, "values": {"mean_charges_e": {"Mg": 1.4, "In": -0.32}, "charges_of_unlike_sites_e": {"In1": -0.26, "In2": -0.25, "In3": -0.21, "In4": -0.12, "In5": -0.55, "In6": -0.24, "In7": -0.42}, "mean_basin_volumes_Å3": {"Mg": 8.9, "In": 28.6}}, "ground_state": {"method": "r²SCAN", "program": "our DFT code", "energy_above_hull_meV_per_atom": 29, "magnetic_order": "none"}, "notes_on_the_results": {"notes": ["The remaining notes are on the crystal's structure and ground state.", "Another structure of this formula, one built by analogy with a form of Mg₃CdIn₁₂, in space group P4/mmm, lies 7 meV per atom below the crystal."]}, "run_times": {"this_property": ["Our DFT code, r²SCAN single point with Bader charges (16 atoms, 216 k-points): 49 s on 16 vCPUs (Intel Xeon)."]}}